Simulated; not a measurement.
{"formula": "ScRhTe", "space_group": "F-43m", "property": "electronic permittivity and Born charges", "method": {"name": "HSE06 perturbation theory, with the ions held, on the structure from r²SCAN", "program": "dft", "known_error": "In our tests of HSE06 on 19 crystals without moments, the electronic permittivity was typically 2% from the measured one, and at worst 35% too low."}, "notes": ["The indices and the reflectance, at normal incidence, hold well below the gap and above the vibrations, and the polarisability is by Clausius and Mossotti's relation.", "The structure's stability wasn't tested in HSE06.", "The values leave out spin–orbit coupling."], "caution": "Some of these results are doubtful; see the notes after them.", "structure": {"cell": {"a": 6.276}, "sites": [["Sc", "4a", 0, 0, 0], ["Rh", "4c", 0.25, 0.25, 0.25], ["Te", "4b", 0.5, 0.5, 0.5]], "relaxed_in": "r²SCAN", "starting_structure": "a calculated one from the Materials Project"}, "values": {"electronic_permittivity": 13.6, "refractive_index": 3.68, "principal_refractive_indices": [3.682, 3.682, 3.682], "birefringence": 0.0, "reflectance_below_the_gap": 0.328, "electronic_polarisability_Å3_per_formula_unit": 11.9, "electronic_permittivity_tensor": [[13.6, 0, 0], [0, 13.6, 0], [0, 0, 13.6]], "born_charges_e": [{"site": "Sc", "mean": 2.73}, {"site": "Rh", "mean": -3.35}, {"site": "Te", "mean": 0.63}]}, "ground_state": {"method": "r²SCAN", "program": "dft", "energy_above_hull_meV_per_atom": 0, "magnetic_order": "none"}, "repeats": [{"of": "the electrons' response", "report": ["Electronic permittivity: no result. The second code's run in finite fields stopped before its end."]}], "notes_on_the_results": {"notes": ["Where the gap without exact exchange is narrow or closed, as it is here, HSE06's electronic permittivity can be far off.", "The remaining notes are on the crystal's structure and ground state.", "Without spin–orbit coupling, a narrow gap in r²SCAN of a compound of Sb, Te, Hg or Tl can be too wide as well as too narrow."]}, "run_times": {"this_property": ["HSE06 single point (3 atoms, 5×5×5 k-mesh): 8 s on 16 vCPUs (AMD EPYC).", "HSE06 DFPT permittivity and Born charges with their ground state (3 atoms, 5×5×5 k-mesh, 8×8×8 non-uniform k-mesh for the field's response in a reduced basis, 3×3×3 k-mesh for the exact exchange in that response): 80 s on 16 vCPUs (AMD EPYC).", "Together these used 23 vCPU-minutes."]}}